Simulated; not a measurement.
{"material": "amorphous Si₈₆Y₁₄ oxynitride with 72% N", "family": "silicate glasses and oxynitrides", "design": {"base": "Si", "second": "Y", "second_percent": 14, "third": null, "third_percent": 0, "fourth": null, "fourth_percent": 0, "nitrogen": 72}, "nominal_atomic_percent": {"N": 42.24, "O": 16.43, "Si": 35.55, "Y": 5.79}, "method": "One cell of this glass, which learned potentials quenched from the melt and DFT then relaxed. One cell's values scatter about the glass's. Springs kept the hot anions from pairing. So fast a quench leaves more disorder than a real glass has, and the composition may really crystallise or unmix. VASP then calculated the cells in r²SCAN+rVV10 at one k-point, without spin. A cell counts as relaxed if no force is over 0.15 eV/Å. A learned potential proposes how the ions follow a strain or a field, and directions in which it slides are pinned. That can leave one cell's modulus a fifth too high. The moduli are Voigt's averages, an upper bound. Neighbours are counted within 1.32 times the cation's usual distance to its three nearest anions, and their means are over the cations. The mean bond length averages each kind of bond's median. The formation energy is from the elements' crystals and molecules, whose runs had their own cutoff and k-meshes, with no correction. The electrons' responses are plain r²SCAN's. The spectrum is of independent electrons on a finer mesh, with the empty bands raised by HSE06's shift. Tauc's line is fitted where α is 30,000 to 200,000 per cm, and no gap is given where it ends well below the cells' lowest transitions. The index is at 633 nm, from ε∞ in a finite field, with that spectrum's dispersion.", "check_against_measurements": {"summary": "Against measurements on dense films and bulk glasses of oxides and oxynitrides, this method's mean error, and its root-mean-square error in a change, were: density 1% low and 5% (45 cases); Young's modulus 18% low and 21% (29 cases); index 1% high and 3% (34 cases); dielectric constant κ 3% low and 37% (76 cases); Tauc gap 13% low and 23% (31 cases, and 1 with no value). Over amorphous materials of all sorts, they were 1% high and 2% for 50 bond lengths, and 1% high and 13% for 53 coordination numbers. No formation energy or thermal conductivity was compared.", "properties": {"density": {"bar": "met", "least_change_taken_as_resolved": "12%"}, "Young's modulus": {"bar": "missed, with an error in a change of 21% (23% among films), against a bar of 11% and 64% for predicting no change", "least_change_taken_as_resolved": "26%"}, "refractive index": {"bar": "missed, with an error in a change of 4.1% among films, against a bar of 3.5% and 19% for predicting no change", "least_change_taken_as_resolved": "7%"}, "dielectric constant κ": {"bar": "missed, with an error in a change of 37% (45% among films), against a bar of 15% and 90% for predicting no change", "least_change_taken_as_resolved": "45%"}, "Tauc gap": {"bar": "missed, with an error in a change of 23%, against a bar of 9% and 39% for predicting no change", "least_change_taken_as_resolved": "26%"}, "mean bond length": {"bar": "missed, with an error in a change of 2.7% among films, against a bar of 2% and 22% for predicting no change", "least_change_taken_as_resolved": "4%"}, "mean coordination number": {"bar": "missed, with an error in a change of 13% (15% among films), against a bar of 10% and 69% for predicting no change", "least_change_taken_as_resolved": "17%"}}}, "atoms_in_the_cell": {"N": 44, "O": 17, "Si": 37, "Y": 6}, "density_g_per_cm3": 3.336, "youngs_modulus_gpa": 177.561, "mean_coordination": 4.233, "mean_bond_length_angstrom": 1.841, "formation_energy_ev_per_atom": -1.667, "bulk_modulus_gpa": 114.402, "shear_modulus_gpa": 71.521, "failures": [], "structure_from_the_learned_potential": {"cubic_cell_side_angstrom": 10.721, "positions_angstrom": {"N": [[5.898, 10.268, 6.446], [0.363, 7.382, 4.151], [1.305, 4.764, 4.066], [3.437, 8.86, 7.118], [3.09, 6.802, 4.677], [9.053, 0.317, 2.491], [5.75, 8.032, 0.357], [8.196, 2.715, 3.604], [3.054, 7.922, 10.05], [1.001, 7.111, 8.741], [2.519, 3.192, 1.72], [6.757, 9.137, 3.671], [6.705, 10.449, 9.293], [3.503, 8.294, 2.23], [7.492, 1.45, 0.508], [6.229, 2.594, 8.884], [9.971, 4.127, 10.329], [5.33, 8.166, 8.434], [4.444, 4.358, 10.523], [8.952, 9.723, 10.703], [3.529, 6.299, 7.602], [9.822, 4.135, 5.12], [9.27, 8.403, 2.506], [3.686, 5.593, 2.075], [10.121, 1.349, 5.034], [1.882, 0.73, 0.914], [10.664, 2.7, 2.627], [0.952, 9.912, 9.164], [9.156, 6.052, 7.949], [1.192, 10.603, 6.326], [4.656, 4.775, 5.492], [4.306, 0.909, 2.438], [9.337, 0.025, 7.757], [1.56, 2.727, 6.28], [1.313, 2.04, 9.104], [7.848, 8.296, 8.884], [7.957, 2.278, 6.454], [0.611, 8.335, 0.729], [0.935, 5.746, 6.564], [5.729, 6.45, 3.396], [9.029, 6.779, 0.158], [1.854, 1.176, 3.719], [8.373, 10.282, 5.087], [5.591, 7.513, 5.783]], "O": [[8.211, 6.968, 4.421], [3.434, 10.191, 4.873], [4.659, 1.64, 10.512], [6.194, 1.034, 4.415], [4.064, 10.071, 0.191], [9.798, 5.477, 2.552], [7.768, 4.562, 1.204], [3.737, 3.05, 8.169], [3.335, 0.85, 7.32], [10.351, 3.616, 7.763], [1.737, 4.552, 8.951], [10.441, 8.444, 6.978], [3.987, 2.003, 4.974], [10.219, 1.208, 0.061], [7.095, 5.625, 9.448], [5.499, 3.823, 3.135], [7.2, 4.612, 5.159]], "Si": [[4.237, 6.334, 5.966], [9.62, 8.309, 0.769], [10.494, 6.914, 7.531], [1.463, 1.984, 2.158], [4.13, 8.498, 0.641], [9.57, 7.028, 3.504], [0.339, 4.033, 6.292], [5.246, 8.81, 6.868], [3.947, 6.89, 3.088], [1.029, 1.301, 5.303], [4.713, 3.093, 9.491], [6.653, 10.318, 4.952], [8.362, 9.9, 9.03], [1.967, 5.877, 8.048], [0.425, 3.597, 9.265], [10.551, 4.215, 3.515], [3.348, 4.406, 1.037], [9.194, 5.127, 0.756], [0.916, 0.693, 10.138], [3.71, 7.817, 8.474], [8.259, 3.372, 5.128], [5.851, 4.897, 4.297], [8.299, 6.723, 9.237], [1.444, 6.276, 4.804], [8.895, 0.812, 6.181], [2.407, 2.17, 7.741], [8.891, 0.527, 0.76], [9.489, 1.702, 3.437], [3.658, 0.71, 0.924], [6.433, 1.252, 9.959], [3.586, 0.818, 3.935], [8.451, 9.671, 3.412], [2.863, 10.225, 6.433], [6.624, 7.562, 4.347], [6.317, 8.729, 9.631], [1.372, 8.315, 9.936], [0.158, 9.92, 7.57]], "Y": [[6.442, 2.02, 2.47], [1.39, 8.959, 2.717], [6.036, 5.783, 0.832], [8.189, 3.916, 8.502], [5.548, 1.841, 6.558], [3.268, 3.794, 3.953]]}}, "structure_relaxed_by_dft": {"cubic_cell_side_angstrom": 10.7, "positions_angstrom": {"N": [[5.883, 10.257, 6.437], [0.36, 7.377, 4.158], [1.308, 4.766, 4.044], [3.435, 8.834, 7.108], [3.086, 6.806, 4.675], [9.02, 0.313, 2.478], [5.75, 8.018, 0.373], [8.172, 2.722, 3.593], [3.051, 7.897, 10.046], [1.0, 7.089, 8.734], [2.494, 3.204, 1.689], [6.726, 9.113, 3.659], [6.694, 10.427, 9.269], [3.496, 8.303, 2.237], [7.488, 1.459, 0.484], [6.215, 2.593, 8.854], [9.952, 4.11, 10.328], [5.328, 8.144, 8.427], [4.44, 4.367, 10.494], [8.937, 9.696, 10.68], [3.525, 6.276, 7.598], [9.806, 4.122, 5.113], [9.237, 8.376, 2.503], [3.663, 5.623, 2.039], [10.099, 1.332, 5.003], [1.882, 0.723, 0.905], [10.642, 2.695, 2.617], [0.951, 9.884, 9.147], [9.137, 6.04, 7.92], [1.195, 10.583, 6.305], [4.634, 4.752, 5.481], [4.307, 0.92, 2.423], [9.325, 0.025, 7.738], [1.551, 2.721, 6.269], [1.31, 2.028, 9.085], [7.835, 8.277, 8.858], [7.946, 2.27, 6.44], [0.619, 8.326, 0.744], [0.941, 5.731, 6.554], [5.711, 6.432, 3.396], [9.013, 6.763, 0.155], [1.86, 1.179, 3.702], [8.349, 10.249, 5.073], [5.583, 7.496, 5.782]], "O": [[8.189, 6.953, 4.421], [3.434, 10.155, 4.857], [4.647, 1.648, 10.486], [6.166, 1.033, 4.39], [4.071, 10.054, 0.182], [9.784, 5.474, 2.552], [7.746, 4.549, 1.227], [3.73, 3.046, 8.138], [3.327, 0.836, 7.317], [10.325, 3.605, 7.762], [1.732, 4.535, 8.953], [10.436, 8.425, 6.963], [3.964, 1.985, 4.979], [10.203, 1.204, 0.057], [7.084, 5.607, 9.44], [5.469, 3.816, 3.119], [7.173, 4.6, 5.159]], "Si": [[4.23, 6.316, 5.965], [9.604, 8.29, 0.772], [10.482, 6.896, 7.516], [1.459, 1.983, 2.139], [4.13, 8.481, 0.643], [9.549, 7.016, 3.509], [0.333, 4.023, 6.292], [5.245, 8.795, 6.866], [3.937, 6.889, 3.087], [1.028, 1.302, 5.28], [4.707, 3.103, 9.463], [6.628, 10.297, 4.94], [8.351, 9.878, 9.005], [1.969, 5.855, 8.047], [0.424, 3.577, 9.267], [10.535, 4.203, 3.509], [3.332, 4.418, 1.025], [9.172, 5.115, 0.76], [0.92, 0.679, 10.113], [3.706, 7.795, 8.469], [8.241, 3.37, 5.119], [5.83, 4.883, 4.29], [8.286, 6.709, 9.212], [1.448, 6.266, 4.793], [8.876, 0.802, 6.16], [2.397, 2.161, 7.723], [8.873, 0.523, 0.748], [9.459, 1.702, 3.416], [3.657, 0.709, 0.913], [6.421, 1.251, 9.924], [3.596, 0.802, 3.921], [8.416, 9.647, 3.399], [2.861, 10.193, 6.419], [6.604, 7.546, 4.348], [6.311, 8.712, 9.621], [1.373, 8.293, 9.925], [0.166, 9.903, 7.552]], "Y": [[6.437, 2.032, 2.439], [1.401, 8.95, 2.737], [6.023, 5.777, 0.85], [8.171, 3.915, 8.478], [5.527, 1.852, 6.536], [3.251, 3.758, 3.939]]}}, "run_times": ["melt and quench on the learned potential PET-MAD-S 1.6 (with VASP's single points, to correct its pressure), 6 runs (99 to 104 atoms): 2,997 to 3,260 s each on 4 vCPUs (Intel Xeon).", "r²SCAN+rVV10 relaxation in VASP, 6 runs (99 to 104 atoms): 196 to 952 s each on 16 vCPUs (AMD EPYC, Intel Xeon).", "r²SCAN response to a field in VASP, 4 runs (99 to 104 atoms): 633 to 1,052 s each on 16 vCPUs (AMD EPYC, Intel Xeon).", "r²SCAN+rVV10 force constants in VASP, 4 runs (99 to 104 atoms): 366 to 464 s each on 16 vCPUs (Intel Xeon).", "r²SCAN+rVV10 elastic constants in VASP, 6 runs (99 to 104 atoms): 544 to 684 s each on 16 vCPUs (AMD EPYC, Intel Xeon).", "HSE06 levels in VASP, 4 runs (99 to 104 atoms): 101 to 202 s each on 16 vCPUs (AMD EPYC, Intel Xeon).", "r²SCAN optical spectrum in VASP, 4 runs (99 to 104 atoms): 432 to 822 s each on 16 vCPUs (AMD EPYC, Intel Xeon)."]}